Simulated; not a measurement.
{"formula": "Ca2Cu4ZnSi3", "space_group": "P-4m2", "property": "electric field gradients and quadrupole couplings", "method": {"name": "r²SCAN", "program": "dft", "known_error": "In our tests on 74 crystals, 83 quadrupole couplings of various elements lay typically 10% from the measured ones, and within 25% four times in five, though small ones can be far off."}, "notes": ["The gradients are for atoms at rest. Vzz is the tensor's principal value of largest size. A coupling is the size of eQVzz/h, for the isotope's tabulated quadrupole moment Q (Stone, IAEA, INDC(NDS)-0833, 2021). A site's number counts its element's sites in the structure's order."], "caution": "Some of these results are doubtful; see the notes after them.", "structure": {"cell": {"a": 4.058, "c": 9.858}, "sites": [["Ca", "2g", 0, 0.5, 0.2449], ["Cu", "1a", 0, 0, 0], ["Cu", "1b", 0.5, 0.5, 0], ["Cu", "2g", 0, 0.5, 0.634], ["Zn", "1c", 0.5, 0.5, 0.5], ["Si", "1d", 0, 0, 0.5], ["Si", "2g", 0, 0.5, 0.8711]], "relaxed_in": "r²SCAN", "starting_structure": "a calculated one from the Alexandria database"}, "values": {"sites": {"Ca": {"Vzz_1e21_V_per_m2": 1.14, "asymmetry": 0.23, "isotope": "43Ca", "quadrupole_coupling_size_MHz": 1.12, "highest_NQR_line_MHz": 0.239}, "Cu1": {"Vzz_1e21_V_per_m2": -0.21, "asymmetry": 0.0, "Vzz_axis": "along c", "isotope": "63Cu", "quadrupole_coupling_size_MHz": 1.09, "highest_NQR_line_MHz": 0.547}, "Cu2": {"Vzz_1e21_V_per_m2": 0.39, "asymmetry": 0.0, "Vzz_axis": "along c", "isotope": "63Cu", "quadrupole_coupling_size_MHz": 2.08, "highest_NQR_line_MHz": 1.04}, "Cu3": {"Vzz_1e21_V_per_m2": 2.95, "asymmetry": 0.12, "Vzz_axis": "at right angles to c", "isotope": "63Cu", "quadrupole_coupling_size_MHz": 15.7, "highest_NQR_line_MHz": 7.88}, "Zn": {"Vzz_1e21_V_per_m2": 1.32, "asymmetry": 0.0, "isotope": "67Zn", "quadrupole_coupling_size_MHz": 3.9, "highest_NQR_line_MHz": 1.17}, "Si1": {"Vzz_1e21_V_per_m2": -1.58, "asymmetry": 0.0}, "Si2": {"Vzz_1e21_V_per_m2": 0.45, "asymmetry": 0.38}}}, "ground_state": {"method": "r²SCAN", "program": "dft", "energy_above_hull_meV_per_atom": 26, "magnetic_order": "none"}, "notes_on_the_results": {"notes": ["At Cu1, a coarser mesh of k-points changes the gradient by 24%.", "By Löwdin's projections, Cu1's d orbitals hold 9.68 electrons, and dxy + dx²−y² − (dxz + dyz)/2 − dz² is 0.00, with z along the axis of Vzz; Cu2's d orbitals hold 9.68 electrons, and dxy + dx²−y² − (dxz + dyz)/2 − dz² is +0.01, with z along the axis of Vzz; Cu3's d orbitals hold 9.71 electrons, and dxy + dx²−y² − (dxz + dyz)/2 − dz² is −0.03, with z along the axis of Vzz. These counts move charge from anions to cations, so they compare only between sites with like neighbours, and to about 0.03 electron. A positive imbalance makes Vzz more positive, but uneven p orbitals, which aren't counted, often outweigh it.", "At Ca, Zn, Si1 and Si2, a coarser mesh of k-points may change the gradient by up to a quarter, or by 0.04 × 10²¹ V/m² where it is small."]}, "run_times": {"this_property": ["r²SCAN single point with electric field gradients (10 atoms, 2,352 k-points): 28 s on 16 vCPUs (AMD EPYC).", "r²SCAN single point with electric field gradients (10 atoms, 1,152 k-points): 78 s on 4 vCPUs (AMD EPYC).", "r²SCAN single point (10 atoms, 576 k-points): 49 s on 4 vCPUs (AMD EPYC).", "Together these used 16 vCPU-minutes."]}}